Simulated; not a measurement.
{"formula": "Bi4V2O11", "space_group": "C2", "property": "orbital make-up of the electronic states", "method": {"name": "r²SCAN, with Löwdin's projections of the states", "program": "our DFT code", "known_error": "In our tests on 61 crystals, our DFT code and VASP agreed within 0.05 eV on a centre and 1 point on a share nine times in ten, but another choice of orbitals often changes a share by 10 to 60% of itself, and typically moves a centre by 0.1 eV, or by 0.3 for an early metal's d and 0.7 for a metal's p."}, "notes": ["Our DFT code projects the states on free atoms' orbitals, made orthogonal by Löwdin's method, and our own script averages over energy, so counts and shares are approximate.", "A shell's centre is the mean energy of the middle 80% of its filled states, over all its element's atoms, and its marks are the means around their 10% and 90% points. Its count includes its share of the bonds, so a formally empty shell has one too.", "What a shell has below the lowest energy that is counted, as in the 2s bands of N, O and F, is left out, so its count can be short.", "Energies are from the valence-band top, and states are counted down to −12 eV, or −17 for Bi 6s. A shell may have gaps between its marks, so its centre is a mean and needn't be a level. Weight in a distant band can pull a mark far out, and the centre too.", "The shares of the highest filled and the lowest empty state are means over any states that are degenerate with them. Those within 0.3 eV can differ, since a flatter band nearby can outweigh that state.", "The rest of the states lies in shells that aren't named, such as most elements' outer s, or in no orbital, as between the atoms. Most metals' empty p shells aren't projected on, so their neighbours' counts and shares take in part of that weight.", "These states are calculated without spin–orbit coupling, which would split Bi 6p.", "The remaining notes are on the crystal's structure and ground state.", "The gap in r²SCAN is typically 20 to 30% too narrow, by our tests."], "caution": "The crystal's structure or ground state is in some doubt; see the notes after the results.", "values": {"filled_shells": {"Bi 6s": {"electrons_per_atom": 1.8, "centre_eV": -8.02, "lower_mark_eV": -9.8, "upper_mark_eV": -0.9}, "Bi 6p": {"electrons_per_atom": 1.3, "centre_eV": -3.47, "lower_mark_eV": -5.0, "upper_mark_eV": -1.2}, "V 3d": {"electrons_per_atom": 2.9, "centre_eV": -3.61, "lower_mark_eV": -5.0, "upper_mark_eV": -1.7}, "O 2p": {"electrons_per_atom": 4.9, "centre_eV": -2.54, "lower_mark_eV": -5.0, "upper_mark_eV": -0.7}}, "shares_within_0.3_eV_of_the_valence_band_top_percent": {"O 2p": 81, "Bi 6s": 12, "Bi 6p": 4, "V 3d": 2, "the rest": 2}, "shares_within_0.3_eV_of_the_conduction_band_bottom_percent": {"V 3d": 76, "O 2p": 20, "Bi 6p": 1, "the rest": 2}, "shares_of_the_highest_filled_state_percent": {"O 2p": 79, "Bi 6s": 16, "Bi 6p": 3, "the rest": 2}, "shares_of_the_lowest_empty_state_percent": {"V 3d": 78, "O 2p": 19, "Bi 6p": 1, "the rest": 2}}, "structure": {"cell": {"a": 15.273, "b": 5.555, "c": 11.066, "beta": 90.24}, "sites": [["Bi", "4c", 0.1644, 0, 0.2597], ["Bi", "4c", 0.163, 0.5507, 0.5011], ["Bi", "4c", 0.1675, 0.5872, 0.9893], ["Bi", "4c", 0.1767, 0.0032, 0.7467], ["V", "2a", 0, 0.0439, 0], ["V", "2b", 0, 0.0742, 0.5], ["V", "4c", 0.0067, 0.514, 0.2226], ["O", "4c", 0.0087, 0.2366, 0.3708], ["O", "4c", 0.0221, 0.2429, 0.1213], ["O", "4c", 0.0268, 0.7195, 0.1131], ["O", "4c", 0.0863, 0.6207, 0.3171], ["O", "4c", 0.0969, 0.9175, 0.5192], ["O", "4c", 0.0985, 0.5746, 0.7418], ["O", "4c", 0.1083, 0.9646, 0.9603], ["O", "4c", 0.2412, 0.2724, 0.1312], ["O", "4c", 0.2438, 0.263, 0.3742], ["O", "4c", 0.2402, 0.7685, 0.1317], ["O", "4c", 0.2466, 0.7624, 0.3769]], "relaxed_in": "r²SCAN", "starting_structure": "a calculated one from the Alexandria database"}, "ground_state": {"method": "r²SCAN", "program": "our DFT code", "energy_above_hull_meV_per_atom": 33, "magnetic_order": "none"}, "notes_on_the_results": {"notes": ["The remaining notes are on the crystal's structure and ground state.", "Such an estimate is often off by about 10 meV per atom. The estimate rests on a structure that a learned potential relaxed, and DFT didn't.", "Another structure of this formula, one from the Materials Project in space group P2_1/c, lies 27 meV per atom below the crystal."]}, "run_times": {"this_property": ["Our DFT code, r²SCAN single point with density of states (34 atoms, 75 k-points, 605-point k-mesh for the density of states): 4.8 min on 16 vCPUs (AMD EPYC)."]}}